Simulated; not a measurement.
{"material": "amorphous Hf₅₄La₄₆ oxide", "nominal_atomic_percent": {"Hf": 19.49, "La": 16.61, "O": 63.9}, "how_its_cells_were_made": "The learned potential PET-MAD-S 1.6 cooled 6 melts of about 97 atoms (starting temperature 4200 to 4500 K) at 96 to 280 K/ps, with its pressure corrected to DFT's, to 45% of their starting temperature, and then to 300 K in a few ps. VASP, in r²SCAN+rVV10 without spin, then relaxed each glass's atoms and volume at 0 K. Springs kept the hot anions from pairing. So fast a quench leaves more disorder than a real glass has, and the composition may really crystallise or unmix.", "cell": "Number 5 of 6. One cell's values scatter about the glass's.", "atoms_in_the_cell": {"Hf": 19, "La": 16, "O": 62}, "structure": {"method": "A learned potential's quench, last relaxed in r²SCAN+rVV10 by our DFT code.", "cubic_cell_side_angstrom": 11.202, "positions_angstrom": {"Hf": [[1.95, 6.21, 0.29], [5.03, 8.36, 9.82], [10.65, 0.45, 9.25], [2.34, 5.9, 3.5], [8.28, 5.55, 5.38], [6.75, 9.32, 1.2], [8.91, 0.4, 1.64], [7.72, 3.25, 2.08], [6.78, 5.05, 8.2], [0.61, 5.54, 6.08], [1.13, 0.1, 2.68], [5.1, 0.73, 2.38], [10.55, 8.95, 11.0], [10.14, 10.93, 6.17], [1.81, 9.51, 5.31], [4.88, 2.66, 8.32], [8.06, 6.47, 0.42], [9.73, 6.16, 8.97], [9.98, 2.94, 7.27]], "La": [[4.52, 10.56, 7.09], [2.9, 2.45, 5.26], [7.26, 0.95, 9.78], [2.86, 0.14, 10.47], [10.45, 3.37, 11.16], [7.84, 8.83, 7.81], [4.27, 6.56, 6.35], [3.6, 8.62, 2.04], [10.64, 8.24, 3.16], [1.75, 3.53, 8.69], [10.64, 2.9, 3.87], [5.54, 5.51, 3.2], [4.79, 3.96, 0.1], [7.02, 2.14, 5.44], [7.04, 8.68, 4.36], [1.46, 8.19, 8.35]], "O": [[8.7, 9.69, 5.64], [2.81, 11.14, 5.52], [6.91, 8.01, 10.82], [9.43, 7.83, 1.13], [0.2, 9.85, 1.42], [1.97, 9.5, 3.3], [9.37, 2.08, 9.16], [3.49, 9.54, 9.08], [9.81, 5.59, 10.98], [9.35, 10.79, 10.89], [0.41, 9.63, 6.75], [0.64, 10.05, 9.75], [5.06, 1.34, 4.26], [5.33, 4.12, 6.97], [1.21, 7.16, 4.85], [9.48, 8.11, 9.46], [11.19, 10.66, 4.32], [8.11, 1.56, 3.17], [4.65, 1.57, 10.17], [5.91, 9.01, 6.28], [3.21, 1.84, 7.62], [7.78, 5.8, 9.74], [5.55, 6.83, 8.43], [10.74, 1.23, 1.94], [10.0, 4.53, 5.7], [8.0, 3.74, 7.04], [6.42, 6.39, 5.2], [6.18, 9.93, 9.0], [3.56, 7.19, 10.77], [4.86, 9.53, 0.3], [3.17, 0.29, 1.74], [11.18, 1.16, 7.46], [8.38, 2.14, 0.53], [3.43, 5.41, 1.73], [2.21, 5.69, 7.28], [5.64, 2.66, 1.88], [0.82, 3.41, 6.49], [0.98, 4.64, 4.12], [10.62, 4.33, 8.68], [1.35, 7.0, 2.03], [9.0, 6.99, 4.3], [9.37, 1.66, 5.7], [0.92, 1.61, 10.15], [1.46, 4.41, 10.97], [6.91, 4.95, 1.15], [3.93, 7.26, 3.87], [9.17, 10.76, 8.05], [8.28, 6.32, 7.33], [6.12, 1.25, 7.49], [6.45, 3.47, 9.48], [7.45, 4.12, 4.06], [8.38, 9.85, 2.46], [6.75, 0.18, 0.99], [1.5, 1.81, 3.63], [3.03, 8.58, 6.57], [10.95, 6.78, 7.43], [9.57, 3.99, 2.13], [3.71, 4.72, 4.54], [5.51, 9.96, 2.85], [3.84, 4.14, 9.32], [0.67, 7.4, 10.47], [6.58, 7.51, 2.17]]}}, "density": {"method": "The volume that VASP's r²SCAN+rVV10 gave after the learned potential's quench.", "known_error": "It was 4% from the measured density (root mean square) in 45 oxide glasses and dense films.", "g_per_cm3": 7.8}, "thermal_conductivity": {"method": "Calculated by the harmonic theory of Allen and Feldman, in r²SCAN+rVV10 without spin, by our plane-wave PAW DFT code. That relaxed the cell's atoms again at its volume, to 0.003 eV/Å, and found its force constants by perturbation theory, at 500 eV and Γ. They were interpolated to 4×4×4 wavevectors, with the long-ranged forces of the Born charges. A mode's diffusivity sums its couplings to the others by the heat flux, and we gave that sum's delta function a Gaussian's standard deviation of 0.98 meV, which is four spacings of the lower half of the modes. The modes have Bose–Einstein statistics, and the structure is frozen at every temperature. Anharmonicity, the long free paths of sound waves, any electrons' heat and a film's interfaces are left out.", "known_error": "It usually reads low, and it failed its check on films. For about 55 bulk oxide glasses at room temperature, it gave a median 0.8 of the measured value, and 0.65 to 1.1 for eight in ten. About a quarter of those were measured as diffusivities, which we multiplied by our own heat capacities. For 19 oxide and nitride films the median was 0.8 too, but that range was 0.5 to 1.6, and it predicted the changes between one laboratory's films no better than assuming none. In–Zn and In–Ga–Zn oxides read 0.45 to 0.75, and no oxide of Hf or Zr could be checked. Other temperatures are nearly unchecked, and the cold values can be much lower still, as Si₃N₄'s was at 100 K.", "cautions": ["Some of these results are doubtful; see the notes after them."], "at_300_k_w_per_m_k": 0.783, "along_x_y_and_z_at_300_k_w_per_m_k": [0.807, 0.743, 0.8], "by_temperature_w_per_m_k": {"100 K": 0.432, "150 K": 0.572, "200 K": 0.67, "250 K": 0.738, "300 K": 0.783, "400 K": 0.838, "500 K": 0.868, "600 K": 0.885}, "notes_on_the_results": {"cautions": ["In this cell, some interpolated modes away from Γ are imaginary, and are left out."]}}, "dielectric_response": {"method": "Perturbation theory in r²SCAN+rVV10 by our DFT code, on a shifted 2×2×2 mesh, with the ions' part from the harmonic modes at Γ. One soft mode can dominate that part in a cell.", "known_error": "These weren't themselves checked against measurements. In 356 oxide cells both constants were a median 2% above those of a method in VASP, whose static constant erred by about 25% against measured oxides. That one was 1.6 to 1.8 times too high for five of nine films with much La or Zr, and only 0.4 to 0.6 of the four highest measured constants, those of Nb₂O₅, SrTa₂O₆, LaLuO₃ and a bismuth borate.", "electronic_dielectric_constant": 4.25, "static_dielectric_constant": 24.7, "mean_born_charges_e": {"Hf": 4.83, "La": 4.21, "O": -2.57}}, "notes_on_the_results": {"remarks": ["1 of the 6 melts showed Bragg peaks at first, and ended amorphous only when cooled again, faster."]}, "run_times": ["r²SCAN+rVV10 relaxation, perturbation theory with a field and Allen–Feldman sums in our DFT code (97 atoms): 790 s on 16 vCPUs (AMD EPYC)."]}